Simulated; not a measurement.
{"formula": "BiNiUO6", "space_group": "P-3", "property": "relaxed structure and formation energy", "method": {"name": "r²SCAN+U (U = 2.4 eV on Ni and 1 eV on uranium)", "program": "dft", "known_error": "On oxides and halides of Ce and uranium in our tests, it missed measured formation enthalpies by 0.04 eV per atom on average."}, "notes": ["A learned potential took the relaxation's first steps, and DFT finished it. No distortion of lower symmetry was looked for, except any that an order of spins or orbitals brings, so the crystal may be unstable against one.", "The values with spin–orbit coupling rest on a further run, with no atom moved and the spins started along c. All the others leave it out. Without spin–orbit coupling, the formation energy of a compound of Pb or Bi is probably too low.", "The hull is built from a list of measured and predicted phases of these elements, in the same method. Most of those were relaxed by a learned potential and then loosely by DFT, which in a few left the potential's cell as it was.", "The energies of the metals with a U, and of O₂, F₂ and Cl₂, each have a shift that is fitted to measured formation enthalpies.", "A label such as Bi1 counts that element's sites, in the structure's order.", "Our list of phases has no other structure of this formula, so none was compared.", "Uranium has no stable isotope, so this crystal is radioactive.", "Its gap is called direct or indirect in the zone of the magnetic cell, which is twice as large as the crystal's primitive cell and folds its bands.", "The formation energy isn't corrected for spin–orbit coupling.", "In our tests on oxides of divalent Mn or Ni, the gap in r²SCAN with a U was mostly too narrow, by up to 1.8 eV.", "r²SCAN+U can choose the wrong magnetic order, or give one to a crystal that really has none."], "caution": "Some of these results are doubtful; see the notes after them.", "values": {"formation_energy_eV_per_atom": -2.038, "energy_above_hull_meV_per_atom": 63, "band_gap_eV": 0.69, "gap_is_direct": false, "least_direct_gap_eV": 1.08, "density_g_per_cm3": 8.37, "volume_Å3_per_atom": 13.27, "magnetic_order": "antiferromagnetic", "kind_of_order_is_decided_in_this_method": true, "net_moment_μB_per_formula_unit": 0.0, "band_gap_with_spin_orbit_eV": 0.68, "dimensions_of_bonding": 3, "is_polar": false, "nearest_neighbours_Å": {"U–O": 2.03, "Ni–O": 2.05, "Bi–O": 2.14}, "neighbours": {"Bi1": "6 O at 2.14 Å [BiO₆ octahedron]", "Bi2": "6 O at 2.37 Å [BiO₆ octahedron]", "Ni": "6 O (3 at 2.05 and 3 at 2.09 Å) [NiO₆ octahedron, angles 85 to 93°]", "U": "6 O (3 at 2.03 and 3 at 2.14 Å) [UO₆ octahedron, angles 84 to 94°]", "O1": "1 U at 2.03 Å, 1 Ni at 2.05 Å and 1 Bi at 2.37 Å", "O2": "1 Ni at 2.09 Å, 1 Bi at 2.14 Å and 1 U at 2.14 Å"}, "shortest_distances_of_other_pairs_Å": {"Ni–U": 3.07, "Bi–Ni": 3.87, "Bi–U": 3.88}, "lowest_mixture_of_other_formulas": [{"formula": "Bi2UO6", "space_group": "Pca2_1", "share_of_atoms": 0.5, "formation_energy_eV_per_atom": -2.235, "structure_is_by_analogy": true}, {"formula": "NiU3O10", "space_group": "P-1", "share_of_atoms": 0.259, "formation_energy_eV_per_atom": -2.898, "structure_is_from": "OQMD"}, {"formula": "Ni7O8", "space_group": "Fm-3m", "share_of_atoms": 0.198, "formation_energy_eV_per_atom": -1.166, "structure_is_from": "our own calculations"}, {"formula": "O2", "share_of_atoms": 0.042}], "energy_above_that_mixture_meV_per_atom": 63}, "structure": {"cell": {"a": 5.322, "c": 9.733}, "sites": [["Bi", "1a", 0, 0, 0], ["Bi", "1b", 0, 0, 0.5], ["Ni", "2d", "1/3", "2/3", 0.2413], ["U", "2d", "1/3", "2/3", 0.7574], ["O", "6g", 0.0012, 0.3608, 0.6437], ["O", "6g", 0.0068, 0.3331, 0.125]], "relaxed_in": "r²SCAN+U (U = 2.4 eV on Ni and 1 eV on uranium)", "before_relaxation": {"source": "a calculated one from the Alexandria database", "space_group": "P-31c", "cell": {"a": 5.373, "c": 9.894}, "sites": [["Bi", "2b", 0, 0, 0], ["Ni", "2c", "1/3", "2/3", 0.25], ["U", "2d", "2/3", "1/3", 0.25], ["O", "12i", 0.0002, 0.3494, 0.1358]]}}, "notes_on_the_results": {"notes": ["The crystal's relaxation began in space group P-31c with 18 atoms in the primitive cell, and didn't keep that symmetry.", "Through its 6 O, each Bi shares corners with 6 Ni and 6 U. Through its 6 O, Ni shares edges with 3 U, and corners with 6 Bi. Through its 6 O, U shares edges with 3 Ni, and corners with 6 Bi.", "The formation energy is relative to rhombohedral Bi, Ni's fitted energy, uranium's fitted energy and O₂'s fitted energy.", "Occupations of the d and f shells' natural orbitals, out of 1 for each spin, with U = 2.4 eV on Ni and 1 eV on uranium: Ni, majority 0.99 × 3, 0.98 × 2 and minority 0.99 × 3, 0.16 × 2; U, majority 0.29, 0.28 × 2, 0.14 × 3, 0.01 and minority 0.29, 0.28 × 2, 0.14, 0.13 × 2, 0.01.", "Spin–orbit coupling changes the gap by at most a third, and on average narrows the direct gaps by under a third of the least one, so the bands are taken not to be inverted by it. Its band edges weren't searched for again with spin–orbit coupling, so its gap with that may be too wide."]}, "run_times": {"relaxation_and_ground_state": ["The learned potential PET-OMat, first guess at the structure, which DFT may not use (18 atoms): 11 s on 4 vCPUs (AMD EPYC).", "r²SCAN+U single point, 4 runs (18 atoms): from 29 s (150 k-points, light settings) to 50 s (48 k-points, spin-polarised) on 4 vCPUs (Intel Xeon), summing to 2.7 min.", "r²SCAN+U single point, 16 runs (spin-polarised): from 18 s (18 atoms, 150 k-points, light settings) to 5.2 min (36 atoms, 300 k-points) on 16 vCPUs, summing to 19 min.", "r²SCAN+U search for the lowest filling of the orbitals (18 atoms, 12 k-points, spin-polarised, light settings): 1.9 min on 4 vCPUs (Intel Xeon).", "r²SCAN+U relaxation, 4 runs: from 69 s (18 atoms, 196 k-points, 6 steps) to 11 min (36 atoms, 98 k-points, spin-polarised, 14 steps) on 16 vCPUs (Intel Xeon), summing to 23 min.", "r²SCAN+U single point with band energies, 4 runs (36 atoms, spin-polarised): from 77 s (36 k-points, bands at 11 k-points) to 6.9 min (300 k-points, bands at 42 k-points) on 16 vCPUs (Intel Xeon), summing to 17 min.", "r²SCAN+U+SOC single point with band energies (36 atoms, 36 k-points, bands at 11 k-points): 7.6 min on 16 vCPUs (Intel Xeon).", "Together these used 18 vCPU-hours."]}}